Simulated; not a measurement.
{"formula": "Ti3Ni7P4", "space_group": "C2/m", "property": "electric field gradients and quadrupole couplings", "method": {"name": "r²SCAN", "program": "our DFT code", "known_error": "In our tests on 74 crystals, 83 quadrupole couplings of various elements lay typically 10% from the measured ones, and within 25% four times in five, though small ones can be far off."}, "notes": ["The gradients are for atoms at rest. Vzz is the tensor's principal value of largest size. A coupling is the size of eQVzz/h, for the isotope's tabulated quadrupole moment Q (Stone, IAEA, INDC(NDS)-0833, 2021). A site's number counts its element's sites in the structure's order.", "The gradient at Ni1, Ni2, Ni3 and Ni4 is less sure than the known error says. In our repeats of gradients over 0.3 × 10²¹ V/m² that passed our other checks, our DFT code's and VASP's sizes differed by over a quarter at 17 of 48 sites of Ni and 12 of 44 of Ir, against 4% of all others."], "values": {"sites": {"Ti1": {"Vzz_1e21_V_per_m2": -1.62, "asymmetry": 0.79, "Vzz_axis": "at 14° to its shortest bond (to P)", "isotope": "49Ti", "quadrupole_coupling_size_MHz": 9.7, "highest_NQR_line_MHz": 1.94}, "Ti2": {"Vzz_1e21_V_per_m2": -0.89, "asymmetry": 0.63, "Vzz_axis": "towards a neighbouring Ni", "isotope": "49Ti", "quadrupole_coupling_size_MHz": 5.29, "highest_NQR_line_MHz": 1.09}, "Ni1": {"Vzz_1e21_V_per_m2": 3.6, "asymmetry": 0.53, "isotope": "61Ni", "quadrupole_coupling_size_MHz": 14.1, "highest_NQR_line_MHz": 7.37}, "Ni2": {"Vzz_1e21_V_per_m2": 1.66, "asymmetry": 0.05, "isotope": "61Ni", "quadrupole_coupling_size_MHz": 6.5, "highest_NQR_line_MHz": 3.25}, "Ni3": {"Vzz_1e21_V_per_m2": 0.61, "asymmetry": 0.27, "isotope": "61Ni", "quadrupole_coupling_size_MHz": 2.38, "highest_NQR_line_MHz": 1.21}, "Ni4": {"Vzz_1e21_V_per_m2": -1.92, "asymmetry": 0.33, "isotope": "61Ni", "quadrupole_coupling_size_MHz": 7.53, "highest_NQR_line_MHz": 3.83}, "P1": {"Vzz_1e21_V_per_m2": 2.1, "asymmetry": 0.06}, "P2": {"Vzz_1e21_V_per_m2": 1.5, "asymmetry": 0.21}}}, "structure": {"cell": {"a": 13.511, "b": 3.561, "c": 8.341, "beta": 124.83}, "sites": [["Ti", "2a", 0, 0, 0], ["Ti", "4i", 0.3197, 0, 0.3225], ["Ni", "2c", 0, 0, 0.5], ["Ni", "4i", 0.1692, 0, 0.4305], ["Ni", "4i", 0.3106, 0, 0.9792], ["Ni", "4i", 0.4875, 0, 0.7041], ["P", "4i", 0.1082, 0, 0.8227], ["P", "4i", 0.3397, 0, 0.7453]], "relaxed_in": "r²SCAN", "starting_structure": "a guess, made by putting other elements into another crystal's structure, and relaxing or resizing it with learned potentials"}, "ground_state": {"method": "r²SCAN", "program": "our DFT code", "energy_above_hull_meV_per_atom": 0, "magnetic_order": "none"}, "notes_on_the_results": {"notes": ["At Ni1, Ni2, Ni3, Ni4, P1 and P2, a coarser mesh of k-points may change the gradient by up to a quarter, or by 0.04 × 10²¹ V/m² where it is small."]}, "run_times": {"this_property": ["Our DFT code, r²SCAN single point with electric field gradients, 2 runs (14 atoms): 27 s (576 k-points) and 53 s (1,176 k-points) on 16 vCPUs (AMD EPYC)."]}}